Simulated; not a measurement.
{"formula": "Ba2Cu2Cd2S5", "space_group": "C2/m", "property": "point defect", "of": {"defect": "Li on Cd's site"}, "method": {"name": "r²SCAN supercell at one k-point, searched from several starting structures in PBEsol, corrected for its size, and set against HSE06's band edges", "program": "VASP 6.6.1, with our DFT code for the band edges and the permittivity, and pydefect 0.10.1 for the correction", "known_error": "Twenty-four acceptors' levels were 0.26 eV from measured ones on average, and mostly too deep, and localised holes were up to 0.8 eV too deep; formation energies were 0.5 eV off for Schottky and Frenkel pairs, nearly all in halides, and a like calculation of neutral oxygen vacancies was 0.8 eV off."}, "notes": ["Charges from +1 to −1 were calculated, in a supercell of 55 atoms whose images lie 10.1 Å apart. There, at one mean-value k-point, away from Γ, VASP relaxed ten defect structures with PBEsol, and then, with r²SCAN, the best at each charge that the defect held. A relaxation stops, often at its first step in the second functional, once it is predicted to gain under 4 meV more in the first or 8 meV in the second, and that gain is counted. One that runs out of steps may have up to 50 meV left. The size correction (after Kumagai and Oba) uses a static permittivity of 11.6 to 19.9 by axis.", "Only the nearest neighbours are listed, so longer bonds may be left out.", "The remaining notes are on the crystal's structure and ground state.", "r²SCAN puts Cu's and Ag's filled d levels too high, so such a compound's gap is typically 0.6 to 1.1 eV too narrow, and can close."], "caution": "Some of these results are doubtful; see the notes after them.", "structure": {"cell": {"a": 14.717, "b": 4.102, "c": 9.204, "beta": 113.58}, "sites": [["Ba", "4i", 0.3298, 0, 0.8038], ["Cu", "4i", 0.3759, 0, 0.4533], ["Cd", "4i", 0.0503, 0, 0.7572], ["S", "2a", 0, 0, 0], ["S", "4i", 0.1285, 0, 0.4409], ["S", "4i", 0.3369, 0, 0.1852]], "relaxed_in": "r²SCAN", "starting_structure": "a calculated one from the Open Quantum Materials Database"}, "values": {"host_band_gap_eV": 2.19, "stable_charges": [0, -1], "further_charges_may_be_stable": true, "transition_levels": [{"charges": "0/-1", "above_valence_band_eV": 0.31, "below_conduction_band_eV": 1.89}], "formation_energy_with_fermi_level_at_valence_band_top_eV": {"+1": 1.03, "0": 0.54, "-1": 0.85}, "formation_energy_with_fermi_level_in_mid_gap_eV": -0.25, "growth_for_these_energies": {"favours_the_defect": "most", "chemical_potentials_from_elements_at_0_K_eV": {"Li": -1.9, "Cd": -0.9}, "in_equilibrium_with": ["the phases into which the crystal would decompose, in its place", "elemental Cu", "solid CdS from the Materials Project", "solid Ba₂CdS₃ from the Materials Project", "solid BaCu₃S₃ from Alexandria", "solid Li₂S from the Materials Project"]}, "unpaired_electrons": {"0": 1, "-1": 0}}, "ground_state": {"method": "r²SCAN", "program": "our DFT code", "energy_above_hull_meV_per_atom": 9, "magnetic_order": "none"}, "notes_on_the_results": {"notes": ["Aligned by the mean electrostatic potential, HSE06's valence-band top lies 0.61 eV below r²SCAN's, and its conduction-band bottom 0.09 eV above r²SCAN's, whose gap is 1.49 eV with the supercell's settings. Unless it is said below, a deep level stays put while those edges move, so its depth changes by that edge's shift.", "At the level (0/−1) the hole is localised on and around one Cu (one with 3 S neighbours). Its energy is taken from the orbital that it empties, in the distorted cell with that orbital filled, since r²SCAN would spread it out, and moves with the valence-band top from r²SCAN to HSE06. In our tests holes that spread this far over their neighbours came out 0.2 to 0.3 eV too deep in a cell of the usual size. So this acceptor may really be shallow. It isn't known whether the defect can turn positive, since no starting structure put a second hole into the first one's distortion.", "At a charge of −1, it has 4 S at 2.51 to 2.54 Å, where Cd had 4 S at 2.53 to 2.62 Å. At a charge of 0 the defect has the localised hole. 29% of its orbital is on one Cu, with 26% on another Cu and 12% on one S nearby. The first Cu's 3 bonds to S, of 2.26 to 2.31 Å, shorten by between 0.02 and 0.05 Å.", "At a charge of +1 it or the atoms near it can rearrange, but the best such structure that was found misses being stable by 0.49 eV where it comes nearest: it has 5 S at 2.40 to 2.88 Å and 2 Cu at 2.85 to 2.92 Å, where Cd had 4 S at 2.53 to 2.62 Å, and lies 0.7 Å off the site, and one S atom has moved 1.1 Å towards the defect's site, and two S have formed a bond of 2.21 Å.", "These energies put the crystal 9 meV per atom above its competing phases of other formulas, which is within the functional's error, so it is taken as level with them, which narrows the chemical potentials' range or fixes them.", "The following capture's numbers are only for information, and aren't settled, since the carrier is loosely trapped, and in GaN such a one's emission came out 0.8 eV too low. At a charge of 0 the defect can capture an electron from the conduction-band bottom, which frees 1.89 eV. The atoms then move, by 2.3 amu^½ Å in mass-weighted distance, and give 0.29 eV to phonons, so the emission peaks at 1.59 eV. Of that relaxation, 0.14 eV is the correction for the cell's size, mostly for the ions' polarisation beyond it. The motion and its forces are only those within the cell. By the forces that set off that motion, the phonons' mean energy is 25 meV, and so the Huang–Rhys factor is 12. That makes the band 0.20 eV wide at half its height in the cold, and 0.30 eV at 300 K. The two states' parabolas cross 2.2 eV up, which is the classical barrier to capture without light. Any error in HSE06's gap passes into these energies.", "With the Fermi level less than 1.34 eV below the conduction-band bottom its energy is below zero, so it would form until it had pushed the Fermi level back."]}, "run_times": {"this_property": ["Our DFT code, r²SCAN single point (11 atoms, 36 k-points): 12 s on 4 vCPUs (Intel Xeon).", "Our DFT code, HSE06 single point with band energies (11 atoms, 60 k-points, bands at 5 k-points): 3.1 min on 16 vCPUs (Intel Xeon).", "Our DFT code, r²SCAN single point with band energies (11 atoms, 108 k-points, bands at 4 k-points): 21 s on 4 vCPUs (Intel Xeon).", "Our DFT code, r²SCAN DFPT Γ-point phonons, permittivity and Born charges with their ground state (11 atoms, 108 k-points, further k-points of its own for the field's response): 80 s on 16 vCPUs (AMD EPYC).", "pydefect, finite-size charge corrections, 16 runs: 2 to 4 s each on 4 vCPUs, summing to 35 s.", "Its runs, timed or not, include those on the perfect crystal, and any on an element, but not those behind its hull of competing phases."]}}